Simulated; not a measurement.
{"formula": "K3Mn(AsO4)2", "space_group": "C2/m", "property": "relaxed structure and formation energy", "method": {"name": "r²SCAN+U (U = 1.7 eV on Mn)", "program": "dft", "known_error": "On oxides and halides with a U in our tests, it missed measured formation enthalpies by 0.03 eV per atom and volumes by 1% on average. Its competing phases and elements may have used any of our builds. Put on one zero, their energies agreed within 0.13 meV per atom in nine of ten, but about one magnetic run in fifty ended in another state."}, "notes": ["A learned potential took the relaxation's first steps, and DFT finished it. No distortion of lower symmetry was looked for, except any that an order of spins or orbitals brings, so the crystal may be unstable against one.", "The hull is built from a list of measured and predicted phases of these elements, in the same method. Most of those were relaxed by a learned potential and then loosely by DFT, which in a few left the potential's cell as it was.", "The energies of the metals with a U, and of O₂, F₂ and Cl₂, each have a shift that is fitted to measured formation enthalpies.", "A label such as K1 counts that element's sites, in the structure's order.", "The formation energy is relative to bcc K, Mn's fitted energy, black As (not its usual form) and O₂'s fitted energy.", "Our list of phases has no other structure of this formula, so none was compared.", "Its gap is called direct or indirect in the zone of the magnetic cell, which is twice as large as the crystal's primitive cell and folds its bands.", "In our tests on oxides, the gap in r²SCAN with a U missed measured ones by 0.5 eV on average, and was about as often too wide as too narrow.", "r²SCAN+U can choose the wrong magnetic order, or give one to a crystal that really has none.", "With a U, an order of the d orbitals can distort a crystal far more than it really does."], "caution": "Some of these results are doubtful; see the notes after them.", "structure": {"cell": {"a": 9.542, "b": 5.467, "c": 7.843, "beta": 91.16}, "sites": [["K", "2a", 0, 0, 0], ["K", "4i", 0.3036, 0, 0.7724], ["Mn", "2c", 0, 0, 0.5], ["As", "4i", 0.3548, 0, 0.3059], ["O", "4i", 0.225, 0, 0.4435], ["O", "4i", 0.296, 0, 0.1041], ["O", "8j", 0.0376, 0.247, 0.6762]], "relaxed_in": "r²SCAN+U (U = 1.7 eV on Mn)", "before_relaxation": {"source": "a calculated one from the Alexandria database", "space_group": "P-3m1", "cell": {"a": 5.741, "c": 7.646}, "sites": [["K", "1a", 0, 0, 0], ["K", "2d", "1/3", "2/3", 0.2989], ["Mn", "1b", 0, 0, 0.5], ["As", "2d", "1/3", "2/3", 0.7396], ["O", "2d", "1/3", "2/3", 0.9604], ["O", "6i", 0.1681, 0.8319, 0.6669]]}}, "values": {"formation_energy_eV_per_atom": -1.877, "energy_above_hull_meV_per_atom": 15, "band_gap_eV": 1.52, "gap_is_direct": true, "least_direct_gap_eV": 1.52, "density_g_per_cm3": 3.65, "volume_Å3_per_atom": 14.61, "magnetic_order": "antiferromagnetic", "kind_of_order_is_decided_in_this_method": true, "net_moment_μB_per_formula_unit": 0.0, "dimensions_of_bonding": 3, "is_polar": false, "nearest_neighbours_Å": {"As–O": 1.66, "Mn–O": 1.96, "K–O": 2.6}, "neighbours": {"K1": "10 O (4 at 2.90, 2 at 2.92 and 4 at 3.46 Å) and 2 K at 3.43 Å [2 more O at 4.05 Å]", "K2": "8 O at 2.60 to 3.06 Å and 2 As at 3.18 Å [2 more O at 3.22 Å]", "Mn": "6 O (4 at 1.96 and 2 at 2.20 Å) [MnO₆ octahedron, uneven bonds]", "As": "4 O (1 at 1.66, 1 at 1.67 and 2 at 1.73 Å) and 2 K at 3.18 Å", "O1": "1 As at 1.66 Å, 1 Mn at 2.20 Å (As–O–Mn 151°) and 1 K at 2.67 Å", "O2": "1 As at 1.67 Å and 6 K (1 at 2.60, 3 at 2.92 to 3.06 and 2 at 3.46 Å)", "O3": "1 As at 1.73 Å, 1 Mn at 1.96 Å (As–O–Mn 135°) and 3 K (1 at 2.74, 1 at 2.90 and 1 at 2.96 Å)"}, "shortest_distances_of_other_pairs_Å": {"K–Mn": 3.57}, "lowest_mixture_of_other_formulas": [{"formula": "K2Mn2O(AsO4)2", "space_group": "Pnma", "share_of_atoms": 0.536, "formation_energy_eV_per_atom": -1.876, "structure_is_by_analogy": true}, {"formula": "K4As2O7", "space_group": "C2/c", "share_of_atoms": 0.464, "formation_energy_eV_per_atom": -1.909, "structure_is_by_analogy": true}], "energy_above_that_mixture_meV_per_atom": 15}, "notes_on_the_results": {"notes": ["The crystal's relaxation began in space group P-3m1 with 14 atoms in the primitive cell, and didn't keep that symmetry.", "Through its 6 O, Mn shares corners with 6 As. Through its 4 O, As shares corners with 3 Mn. That count leaves out K.", "Occupations of the d shells' natural orbitals, out of 1 for each spin, with U = 1.7 eV on Mn: Mn, majority 1.00 × 2, 0.99, 0.98, 0.44 and minority 0.22, 0.13, 0.08, 0.06, 0.05.", "The electrons with a U may settle in several states, and this is the lowest that a search found in this cell. The orbitals with a U have less symmetry than the starting structure, and the atoms were free to follow."]}, "run_times": {"relaxation_and_ground_state": ["The learned potential PET-OMat, first guess at the structure, which DFT may not use (14 atoms): 7 s on 4 vCPUs (Intel Xeon).", "r²SCAN+U single point, 18 runs (spin-polarised): from 13 s to 39 s (both of those: 14 atoms, 48 k-points) on 4 vCPUs, summing to 7.6 min.", "r²SCAN+U single point, 23 runs (spin-polarised): from 9 s (28 atoms, 24 k-points, light settings) to 99 s (56 atoms, 72 k-points, light settings) on 16 vCPUs (Intel Xeon), summing to 9.5 min.", "r²SCAN+U search for the lowest filling of the orbitals, 3 runs (spin-polarised, light settings): from 19 s to 61 s (both of those: 14 atoms, 18 k-points) on 4 vCPUs (Intel Xeon), summing to 1.8 min.", "r²SCAN+U relaxation, 3 runs (14 atoms, spin-polarised): from 21 s (240 k-points, 8 steps) to 75 s (180 k-points, 12 steps) on 16 vCPUs (Intel Xeon), summing to 2.1 min.", "r²SCAN+U single point, 2 runs (28 atoms, 72 k-points, spin-polarised, light settings): 26 to 36 s each on 16 vCPUs (Intel Xeon).", "r²SCAN+U single point with band energies, 3 runs (28 atoms, 96 k-points, spin-polarised): from 39 s (bands at 15 k-points) to 77 s (bands at 76 k-points) on 16 vCPUs (Intel Xeon), summing to 3.0 min.", "Together these used 4.8 vCPU-hours."]}}